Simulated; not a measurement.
{"formula": "RuPd3Al4", "space_group": "P4/mmm", "property": "plasma frequency and Fermi velocity", "method": {"name": "r²SCAN", "program": "The DFT code and BoltzTraP2 26.3.1", "known_error": "In our tests on 28 metals, its plasma frequencies missed the measured ones by 13% in the median and were mostly too high, most of all in the magnets Fe and FeSn, at 1.7 and 2.6 times the measured."}, "notes": ["BoltzTraP2 interpolated the bands from 1156 irreducible k-points. The sums over the Fermi surface are at 300 K, without spin–orbit coupling. The plasma frequency is Drude's, unscreened. All electrons are taken to have one mean free path λ, which isn't calculated. Correlations that make electrons heavier are left out."], "values": {"plasma_frequency_eV": 5.76, "rms_fermi_velocity_1e5_m_per_s": 7.75, "resistivity_times_mean_free_path_1e-16_ohm_m2": 11.9, "lowest_plasma_frequency_eV": 4.71, "highest_plasma_frequency_eV": 6.22, "resistivity_times_mean_free_path_along_best_axis_1e-16_ohm_m2": 10.3, "resistivity_times_mean_free_path_along_worst_axis_1e-16_ohm_m2": 17.4}, "structure": {"cell": {"a": 3.024, "c": 12.196}, "sites": [["Ru", "1a", 0, 0, 0], ["Pd", "1b", 0, 0, 0.5], ["Pd", "2g", 0, 0, 0.2468], ["Al", "2h", 0.5, 0.5, 0.1144], ["Al", "2h", 0.5, 0.5, 0.3733]], "relaxed_in": "r²SCAN", "starting_structure": "a calculated one from the Alexandria database"}, "ground_state": {"method": "r²SCAN", "program": "dft", "energy_above_hull_meV_per_atom": 30, "magnetic_order": "none"}, "notes_on_the_results": {"notes": ["The plasma frequency is 6.22 eV in the ab plane and 4.71 along c, with a root mean square of 5.76. On their own k-mesh, these sums have 0.29 states per eV and atom at the Fermi level.", "The resistivity times λ is 10.3 × 10⁻¹⁶ Ω m² in the ab plane and 17.4 along c, with a harmonic mean of 11.9."]}, "run_times": {"this_property": ["r²SCAN single point with band energies, 2 runs (8 atoms, 392 k-points): 15 s (bands at 84 k-points) and 16 s (bands at 180 k-points) on 4 vCPUs (AMD EPYC).", "r²SCAN single point with band energies, 5 runs (8 atoms, 392 k-points): from 9 s (bands at 320 k-points) to 17 s (bands at 1,156 k-points) on 16 vCPUs (AMD EPYC), summing to 59 s.", "BoltzTraP2, band interpolation and Boltzmann transport, 4 runs (8 atoms, 6 bands): from 9 s (180 irreducible k-points) to 17 s (1,156 irreducible k-points) on 4 vCPUs (AMD EPYC), summing to 45 s.", "Together these used 21 vCPU-minutes."]}}